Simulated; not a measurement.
{"formula": "Ta2Cr4Zn3N3", "space_group": "C2/c", "property": "magnetic ground state among collinear orders", "method": {"name": "r²SCAN", "program": "dft", "known_error": "On metals of V to Ni other than oxides and halides in our tests, it told rightly whether a magnet has a net moment or is an antiferromagnet in 82 of 96, made strong magnets' net moments 14% too large on average, and gave moments to 13 of 22 that have no magnetic order. Its competing phases and elements may have used any of our builds. Put on one zero, their energies agreed within 0.13 meV per atom in nine of ten, but about one magnetic run in fifty ended in another state."}, "notes": ["The moments are spins alone, and a site's is that within a sphere whose radius is about 0.4 of its atom's shortest bond.", "A label such as Cr1 counts that element's sites, in the structure's order.", "The values with spin–orbit coupling rest on a further run, with no atom moved and the spins started along c. All the others leave it out.", "Plain r²SCAN's moments in the antiferromagnetic metals that we tested were about right where the measured ones are large, but 1 to 2 μB too high where those are about 2 μB or less. Plain r²SCAN also gives moments, small or large, to many metals that have no magnetic order.", "r²SCAN puts the magnetic metals Cr, Fe and Co too low in energy beside many of their compounds, so this crystal's energy above the hull may be too high."], "caution": "Some of these results are doubtful; see the notes after them.", "values": {"magnetic_order": "antiferromagnetic", "kind_of_order_is_decided_in_this_method": true, "net_moment_μB_per_formula_unit": 0.0, "site_moments_μB": {"Ta": [0.26, -0.26], "Cr1": [1.76, -1.76], "Cr2": [1.76, -1.76]}, "with_spin_orbit": {"sizes_of_spin_moments_μB": {"Ta": 0.26, "Cr": 1.76}}, "without_it_on_the_same_k_points": {"sizes_of_spin_moments_μB": {"Ta": 0.26, "Cr": 1.76}}, "list_of_orders": [{"order": "the ground state's order (spins opposed in all of the Cr1–Cr1 pairs at 2.59 Å, all of the Cr2–Cr2 pairs at 2.60 Å, all of the Cr1–Cr2 pairs at 2.60 Å, all at 3.90 Å, all of the Cr1–Cr1 pairs at 3.91 Å, all of the Cr2–Cr2 pairs at 3.92 Å and all of the Cr1–Cr2 pairs at 4.39 Å)", "energy_meV_per_magnetic_atom": -205}, {"order": "spins opposed in all of the Cr1–Cr1 pairs at 2.59 Å, all of the Cr2–Cr2 pairs at 2.60 Å, all of the Cr1–Cr2 pairs at 2.60 Å, all at 3.90 Å, all of the Cr1–Cr1 pairs at 3.91 Å, all of the Cr2–Cr2 pairs at 3.92 Å and none of the Cr1–Cr2 pairs at 4.39 Å", "energy_meV_per_magnetic_atom": -157}, {"order": "spins opposed in none of the Cr1–Cr1 pairs at 2.59 Å, none of the Cr2–Cr2 pairs at 2.60 Å, all of the Cr1–Cr2 pairs at 2.60 Å, all at 3.90 Å, none of the Cr1–Cr1 pairs at 3.91 Å, none of the Cr2–Cr2 pairs at 3.92 Å and all of the Cr1–Cr2 pairs at 4.39 Å", "energy_meV_per_magnetic_atom": -69}, {"order": "parallel spins", "energy_meV_per_magnetic_atom": 0}]}, "structure": {"cell": {"a": 8.673, "b": 5.014, "c": 13.117, "beta": 102.78}, "sites": [["Ta", "8f", 0.0432, 0.0837, 0.8795], ["Cr", "8f", 0.1091, 0.4197, 0.0783], ["Cr", "8f", 0.2227, 0.4146, 0.4216], ["Zn", "4e", 0, 0.4307, 0.25], ["Zn", "8f", 0.2425, 0.1593, 0.2492], ["N", "4c", 0.25, 0.25, 0], ["N", "8f", 0.0784, 0.2352, 0.4999]], "relaxed_in": "r²SCAN", "starting_structure": "a calculated one from the Open Quantum Materials Database"}, "ground_state": {"method": "r²SCAN", "program": "dft", "energy_above_hull_meV_per_atom": 163}, "notes_on_the_results": {"notes": ["By their coarse meshes of k-points, the list's energies can be several meV off.", "Spins are opposed in all of the Cr1–Cr1 pairs at 2.59 Å and in all of the Cr2–Cr2 pairs at 2.60 Å. The spins form alternating (001) layers, 2.0 to 4.4 Å apart. The pairs that N bridges at over 140° are Cr–N–Cr at 3.91 Å (174 to 180°), all opposed; Cr–N–Ta at 4.19 Å (166°), all parallel; and Ta–N–Ta at 4.54 Å (180°), all opposed.", "This is the lowest state found from 65 collinear starts. The list's distances and energies, per Cr, are from rougher runs with fewer k-points, on one structure close to the final one. With the two compared states relaxed and with the full k-points, this state lies 115 meV per Cr below parallel spins. The list leaves out further states, from −53 up."]}}